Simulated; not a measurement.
{"material": "TiFe₂Ga on 4H-SiC(000-1)", "family": "contacts to silicon carbide", "design": {"semiconductor": "4H-SiC", "face": "(000-1)", "contact": "TiFe2Ga"}, "method": "Our DFT code. The contact is strained by up to 7% to fit the semiconductor's face, in up to eight orientations. For each, the learned potential PET-MAD searches where the two crystals end and how their outer atoms lie. Cells are ranked by its interface energy plus its energy for straining 1 nm of the contact. The lowest four, of those within 0.4 J/m² of the lowest, are relaxed in r²SCAN with PAW at 480 eV. Each alternates semiconductor and contact, with no vacuum and two interfaces, which are searched separately. Unless the face is polar, its barrier is the mean of the two. The electrostatic potential in the semiconductor's middle places the bulk's HSE06 band edges against r²SCAN's Fermi level, and the result is the mean over the cells. A cell's k-mesh is shifted to leave out the zone's centre and its other high-symmetry points, so that r²SCAN's narrow gap holds the Fermi level back less. VASP supplied the edges' small steps from the k-mesh to the true extrema, and the valence edge's rise by spin–orbit coupling.", "check_against_measurements": {"summary": "This method failed its comparison with measurements on such contacts. Against 8 published barriers of cleanly laid or reacted contacts on bare 6H-SiC, it was 0.39 eV off (root mean square), and 0.18 eV too high on average. Seven more, on oxygen-covered 3C-SiC, were 0.71 eV too low. Over all 15, the difference between two contacts was 0.51 eV off, which is worse than the 0.41 eV of predicting none, and had the right sign in only 12 of 23 pairs that differ by 0.2 eV or more. Most compounds, and interface energies, are unchecked. The calculated gaps are 0.11 to 0.14 eV under the measured ones in Hara's thesis (Kyoto University). So these values are this method's, and aren't known to be a real contact's.", "properties": {}}, "no_result": "1 of its 1 cells gave no result, as their electrons didn't reach self-consistency, their distances or energies were impossible, or their runs were lost.", "run_times": ["structure search with the learned potential PET-MAD (181 atoms): 937 s on 16 vCPUs (AMD EPYC)."]}